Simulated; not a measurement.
{"step": "HCl* → Cl* + H*", "face": "Rh(211)", "about": "Part of a network of reactions for the thermal atomic layer deposition of Rh on itself. The slab was cut from the crystal at rev-vdW-DF2's lattice (a = 3.811 Å), and is 8.4 Å thick, with its lowest 50% of atoms held. It has (111) terraces three atoms wide, between (100) steps. In rev-vdW-DF2's tests of this slab with Cl, CO and an adatom, a finer k-mesh than the energies' moved an energy of adsorption by up to 0.02 eV (1.3%), a wider cell (where the site was the same) by 0.006 eV (0.4%), and more held layers by 0.03 eV (1.7%), where the percentages are of those energies' mean size. The clean slab has no moment in rev-vdW-DF2, but r²SCAN+rVV10 has a magnetic state that is 2 meV an atom lower, which isn't used.", "method": "Plane-wave PAW DFT in our DFT code. rev-vdW-DF2 made the structures and vibrations, from starts that learned potentials proposed, and r²SCAN+rVV10, optB88-vdW and RPBE are single points on those structures. optB88-vdW is close kin to rev-vdW-DF2, so their agreement shows little, and RPBE has no dispersion, so it binds large fragments too weakly. A star marks what is adsorbed. Each fragment is alone in its cell on a clean face, where a film that grows is crowded and rough. Energies are electronic, with no zero-point energy unless they say so. The slab is Rh72, with its lowest 36 atoms held, in a cell of 1.07 nm² by 25 Å, with a dipole correction. Its k-mesh is 2×2 shifted for structures and 3×3 for energies, which are extrapolated from a Gaussian smearing of 0.2 eV. Each energy had a search for lower electronic states. rev-vdW-DF2's also tested for a magnet, and the other methods have spin only where it found one. Wavenumbers are with the slab held still, so by the reduced mass the stretch of a bond to one of its atoms is too low, by up to about half where that atom is much the lighter. Reactants and products are each at their lowest found, and apart, from runs that aren't among those timed here. Free molecules and solids were relaxed in rev-vdW-DF2 too, in cells and meshes of their own, and each method has one cutoff for them and the slab. Atoms count as bonded within 1.22 times the sum of their covalent radii plus 0.1 Å, and hollows of different stacking aren't told apart.", "search": "The learned potential PET-MAD began 36 scans and 80 guesses with the bonds half made, and refined the lowest, which it also tried at 24 other places. Another learned potential climbed from 32 copies of the lowest tops. DFT tried 3 of the lowest paths, and a lower one may exist. Moves between sites and conformers are taken to be faster than the step. One calculator jumped between all these structures, which is the likely cause of any warning on its trajectory's energy.", "known_errors": ["Against 15 barriers of small molecules on Ru, Rh, Ir and NiAl, derived from measurements (three are those of functionals that match molecular beams, one of them RPBE), the mean absolute error was 0.41 eV (46% of the mean size) in rev-vdW-DF2, 0.50 (55%) in r²SCAN+rVV10, 0.35 (39%) in optB88-vdW and 0.16 (18%) in RPBE. On average rev-vdW-DF2 put the 7 from the gas 0.56 eV (77%) too low, the 5 splittings on the surface 0.29 eV (31%) too low and the 3 recombinations 0.28 eV (22%) too high. In rev-vdW-DF2, 29 differences between them of over 0.2 eV (0.87 on average) were 58% off, and 86% had the right sign. So rev-vdW-DF2 missed our pass mark (0.2 eV and 25%, with differences under 50% off and 85% right in sign). RPBE met it. Trends between faces are barely tested. No measured case had a halogen, a precursor or a large ligand, or was on Mo or a silicide.", "A random 162 steps were searched again on PET-MAD alone, about three times as hard and from another seed. In rev-vdW-DF2 its top was over 0.1 eV lower (about 14% of a typical barrier) in 24, and that much higher in 11. Only 10 of the lower ones were converged saddles that lead to the products, and those were at most 0.5 eV lower.", "As a test of the program alone, VASP made r²SCAN+rVV10 single points on the same structures for 1099 steps of smaller fragments without spin. Its barriers differed from our DFT code's by a mean 0.004 eV (0.6% of their mean size), and by at most 0.03."], "outcome": "On the lowest proposed path DFT found no saddle, and its start relaxed straight to the products. The top is no stationary point: DFT relaxed it with its reacting coordinates held where PET-MAD's path was highest, and with springs on any other bond within the adsorbate that was about to part.", "top_above_the_free_molecule_eV": {"rev-vdW-DF2": -0.46, "r²SCAN+rVV10": -0.58, "optB88-vdW": -0.46, "RPBE": 0.11, "range": "0.69 eV, 171% of their mean size (0.12 eV without RPBE)", "signs": "differ, but only by RPBE's"}, "rates": {"about": "By transition-state theory, at kT/h over the highest in free energy of the top and the two sides, with no tunnelling, diffusion or count of equivalent paths. Where two fragments meet, a constant is per site, and is to be multiplied by both coverages. The adsorbate's atoms vibrate harmonically on a rigid slab, with imaginary modes and those under 50 cm⁻¹ raised to that, which understates the entropy of what is loosely bound.", "°C": [200, 300, 400], "backward": {"rev-vdW-DF2_zero_point_change_to_the_top_eV": -0.04, "rev-vdW-DF2_prefactor_over_the_top_at_300_°C_per_s": "1.2e+13", "log10_rate_constant_per_s": {"rev-vdW-DF2": [-4.7, -1.5, 0.7], "r²SCAN+rVV10": [-6.5, -3.0, -0.6], "optB88-vdW": [-4.6, -1.4, 0.8], "RPBE": [-5.1, -1.9, 0.4], "range": [1.9, 1.6, 1.4], "range_without_RPBE": [1.9, 1.6, 1.4]}}}, "in_rev-vdW-DF2": {"apart": {"Cl*": "Cl to 2 Rh", "H*": "H to 2 Rh"}, "along_the_path": {"top": {"eV_against_the_top_on_the_structures_mesh": 0.0, "parting_Cl1–H2_Å": 1.39, "bonded": "Cl to 1 Rh"}, "after": {"eV_against_the_top_on_the_structures_mesh": -1.25, "parting_Cl1–H2_Å": 3.15, "bonded": "Cl to 3 Rh; H to 2 Rh"}}, "at_the_top": {"bonds_to_the_slab_Å": {"Cl1–Rh(s)": [2.54]}, "own_bonds_Å": {"Cl1–H2": 1.39}, "bader_charge_e": -0.05, "bader_charges_e": {"Cl1": -0.31, "H2": 0.26}, "work_function_eV": {"clean": 5.15, "with_it": 5.1}, "d_band_centre_of_the_bonded_atoms_when_clean_eV": -1.87, "largest_move_of_a_slab_atom_Å": 0.08, "wavenumbers_cm-1": "29 66 115 193 401 1616", "structure_Å": "Cl1 0.00 0.00 1.62; H2 -1.04 -0.56 0.89; Rh(s) 0.91 0.70 -0.64"}}, "notes": ["HCl* has no energy, as it relaxed to Cl* + H*.", "No barrier was sought between the gas and its adsorbed state."], "run_times": ["a search for a fragment's poses with the learned potential PET-MAD (74 atoms): 260 s on 16 vCPUs (Intel Xeon).", "a search for a step's saddles with the learned potential PET-MAD (74 atoms): 2,497 s on 16 vCPUs (Intel Xeon).", "rev-vdW-DF2 search for a saddle and its ends in our DFT code, with the learned potential PET-MAD choosing the steps (74 atoms): 888 s on 16 vCPUs (AMD EPYC).", "rev-vdW-DF2 relaxation of a slab in our DFT code (72 atoms): 34 s on 16 vCPUs (AMD EPYC).", "rev-vdW-DF2 single point on a slab in our DFT code, with a search for lower electronic states, 3 runs (72 to 74 atoms): 25 to 363 s each on 16 vCPUs (AMD EPYC).", "r²SCAN+rVV10 single point on a slab in our DFT code, with a search for lower electronic states, 2 runs (72 to 74 atoms): 122 to 215 s each on 16 vCPUs (AMD EPYC, Intel Xeon).", "optB88-vdW single point on a slab in our DFT code, with a search for lower electronic states, 2 runs (72 to 74 atoms): 38 to 95 s each on 16 vCPUs (AMD EPYC, Intel Xeon).", "RPBE single point on a slab in our DFT code, with a search for lower electronic states, 2 runs (72 to 74 atoms): 29 to 82 s each on 16 vCPUs (AMD EPYC, Intel Xeon).", "searches for saddles and their ends with a learned potential, and not DFT (74 atoms): 50 s on one shared H100.", "rev-vdW-DF2 force constants of an adsorbate by finite differences in our DFT code (74 atoms): 253 s on 16 vCPUs (Intel Xeon)."]}